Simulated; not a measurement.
{"formula": "Sr2SnBiP", "space_group": "P2_1/m", "property": "band gap", "method": {"name": "HSE06, without phonons or spin–orbit coupling, but for the values that name the coupling", "program": "dft", "known_error": "In our tests on 56 compounds of Tl, Pb or Bi, HSE06 without spin–orbit coupling missed the measured gap by 0.5 eV on average, and was usually too wide."}, "notes": ["HSE06's band edges were sought on its k-mesh, at points where the ground state's bands lie at or near their edges, and where its own levels pointed to a narrower gap. So a place that symmetry doesn't fix is usually taken from those bands, and is only rough.", "The change that spin–orbit coupling makes to the gap is from HSE06 made self-consistent with it.", "In our tests on 16 gaps under 4 eV, HSE06 with the coupling was 0.2 eV narrower than measured on average, and it can be 1 eV narrower in an ionic crystal.", "Coordinates of k are in the reciprocal axes of the conventional cell.", "The remaining notes are on the crystal's structure and ground state.", "The ground state's two gaps alone don't show whether spin–orbit coupling has inverted the bands."], "caution": "Some of these results are doubtful; see the notes after them.", "values": {"band_gap_eV": 0.59, "gap_type": "indirect", "valence_top_at": "Γ", "conduction_bottom_at": "zone-boundary point k = (0.5, 0, 0)", "least_direct_gap_eV": 0.96, "least_direct_gap_at": "near k = (0.35, 0, −0.05)", "band_gap_with_spin_orbit_eV": 0.39, "least_direct_gap_with_spin_orbit_eV": 0.79}, "structure": {"cell": {"a": 7.124, "b": 4.492, "c": 10.996, "beta": 105.62}, "sites": [["Sr", "2e", 0.1285, 0.25, 0.3648], ["Sr", "2e", 0.7746, 0.25, 0.0107], ["Sn", "2e", 0.3424, 0.25, 0.7804], ["Bi", "2e", 0.6381, 0.25, 0.3923], ["P", "2e", 0.0013, 0.25, 0.8238]], "relaxed_in": "r²SCAN+rVV10", "starting_structure": "a calculated one from the Alexandria database"}, "ground_state": {"method": "r²SCAN+rVV10", "program": "dft", "energy_above_hull_meV_per_atom": 54, "band_gap_eV": 0.45, "band_gap_with_spin_orbit_eV": 0.28, "magnetic_order": "none"}, "notes_on_the_results": {"notes": ["In so narrow a gap the coupling may have inverted the bands, which this calculation doesn't check."]}, "run_times": {"this_property": ["HSE06 single point with band energies, 3 runs (10 atoms): from 25 s (12 k-points, bands at 7 k-points) to 37 s (50 k-points, bands at 7 k-points) on 16 vCPUs (AMD EPYC), summing to 90 s.", "HSE06+SOC single point with band energies, 3 runs (10 atoms, 30 k-points): from 1.8 min (bands at 2 k-points) to 2.8 min (bands at 13 k-points) on 32 vCPUs (AMD EPYC), summing to 7.3 min.", "Together these used 4.3 vCPU-hours."]}}